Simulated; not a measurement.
{"formula": "AlN", "space_group": "R3m", "property": "Pockels effect", "method": {"name": "r²SCAN perturbation theory for χ⁽²⁾, the Raman tensors, the Born charges and the vibrations at Γ, in a clamped cell at 0 K and at low optical frequency", "program": "The DFT code for χ⁽²⁾, the Raman tensors and the refractive indices for the vibrations, the Born charges and the clamped permittivity for the crystal's structure, with our own scripts for combining those by Veithen, Gonze and Ghosez's formula", "known_error": "In our tests on ten bulk crystals with gaps over 1.5 eV in r²SCAN, a main entry was typically 16% from the measured one and 0.6 to 1.3 times it, but three or four times off against films of AlN and GaN, and other entries were rougher."}, "notes": ["r is in Voigt's notation, with x along a and z along c. Symmetry gives the entries that aren't listed, and all change sign in the inverted crystal.", "Each largest value is over all polarisations of the light and directions of the field. The field's sense, which isn't given, is the one that makes r positive, and its parts' signs follow that.", "A field E changes the refractive index n by −n³rE/2.", "The remaining notes are on the crystal's structure and ground state.", "The gap in r²SCAN is typically 20 to 30% too narrow, by our tests."], "caution": "The crystal's structure or ground state is in some doubt; see the notes after the results.", "values": {"largest_r_pm_per_V": 1.46, "largest_n3r_pm_per_V": 13.2, "largest_n3r_over_the_permittivity_along_the_field_pm_per_V": 1.57, "of_the_largest_r": {"light_polarised": "along c", "field": "along c", "electrons_part_pm_per_V": 0.33, "ions_part_pm_per_V": 1.13, "clamped_permittivity_along_the_field": 8.41, "vibrations_that_give_most": [{"frequency_cm-1": 650, "part_pm_per_V": 1.09, "kinetic_energy": "65% on N and 35% on Al"}]}, "r_pm_per_V": {"r33": -1.46, "r13": 0.51, "r51": 0.43, "r22": -0.13}, "electrons_parts_pm_per_V": {"r33": -0.33, "r13": -0.04, "r51": -0.04, "r22": 0.0}, "ions_parts_pm_per_V": {"r33": -1.13, "r13": 0.54, "r51": 0.46, "r22": -0.13}, "refractive_indices_for_light_polarised": {"across c": 2.062, "along c": 2.082}}, "measured": ["Measured on AlN (P63mc): refractive index 2.2 (at 400 nm, in the basal plane, 300 K).", "Measured on AlN (hexagonal, P63mc): refractive index 2.2 (single crystal, at 589 nm, along c).", "Measured on AlN (P63mc): refractive index 2.2 (at 589 nm, along c).", "Measured on AlN (hexagonal, P63mc): refractive index 2.13 (single crystal, at 589 nm, in the basal plane).", "Measured on AlN (hexagonal, P63mc): refractive index 2.18 (at 589 nm, along c)."], "structure": {"cell": {"a": 3.096, "c": 37.681}, "sites": [["Al", "3a", 0, 0, 0], ["Al", "3a", 0, 0, 0.1332], ["Al", "3a", 0, 0, 0.2664], ["Al", "3a", 0, 0, 0.5329], ["Al", "3a", 0, 0, 0.733], ["N", "3a", 0, 0, 0.0828], ["N", "3a", 0, 0, 0.216], ["N", "3a", 0, 0, 0.4828], ["N", "3a", 0, 0, 0.6829], ["N", "3a", 0, 0, 0.9496]], "relaxed_in": "r²SCAN", "starting_structure": "a calculated one from the Open Quantum Materials Database"}, "ground_state": {"method": "r²SCAN", "program": "dft", "energy_above_hull_meV_per_atom": 16, "magnetic_order": "none"}, "notes_on_the_results": {"notes": ["The electrons' response keeps r²SCAN's own gap, which is about 4.9 eV on its k-mesh, though a mesh can miss the band edges. The cell is clamped, as above its acoustic resonances, so the part that a piezoelectric strain adds is left out.", "The product n³r is largest for about the same light and field as r.", "The ratio of n³r to the clamped permittivity along the field is largest for about the same light and field as r.", "The structure was relaxed with older ones. The vibrations and the Born charges have the older ones too.", "The remaining notes are on the crystal's structure and ground state.", "The crystal lies 16 meV per atom above another structure of this formula, a measured one (COD 9008860) in space group P6_3mc."]}, "run_times": {"this_property": ["r²SCAN DFPT Γ-point phonons, permittivity and Born charges with their ground state (10 atoms, 121 k-points, further k-points of its own for the field's response): 12 s on 16 vCPUs (AMD EPYC).", "r²SCAN DFPT Raman tensors and χ⁽²⁾ with their ground state (10 atoms, 25 k-points, further k-points of its own for the field's response): 57 s on 16 vCPUs (Intel Xeon).", "Together these used 18 vCPU-minutes."]}}